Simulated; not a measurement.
{"film": "amorphous In–Ga oxide (In:Ga = 1:1)", "defect": "one added H", "series": "Added H atoms in amorphous In–Ga oxide (In:Ga = 1:1), from site to site", "method": "Plane-wave PAW DFT in our DFT code, at the one k-point (¼, ¼, ¼) and at the film's own fixed lattice. r²SCAN found the structures, with the middle of a smooth cutoff at 330 eV in the searches and then at 540 eV. HSE06, DD-PBE0 and HISS are single points at those structures, at 510 eV. DD-PBE0 has 1/ε∞ = 0.275 of exact exchange, by the film's calculated ε∞, and HISS is a double range-separated hybrid. An even number of electrons was relaxed without spin, and then tested for a lower magnetic state in r²SCAN, but in the hybrids only at saddles with a narrow gap. \"HSE06, relaxed\" is no single point, but has each structure converged again in HSE06. At each charge DFT relaxed starting structures about the site, and for a full shell that stayed there a learned potential proposed more. The lowest form at the site was taken, which needn't be the lowest in the cell. Where hops were searched, it then settled, step by step, into any lower minimum that it reaches with its electrons kept, either over less than 0.2 eV or, if that minimum is no hop away, by a way no higher than its lowest hop. Values are for the settled form unless they say otherwise. H was searched throughout one sphere, of radius 3.5 Å about an O, so its forms lie at different places. At +1 it's a hydroxyl. At −1 it was searched as H⁻ on metal, and separately as a hydroxyl beside two electrons that metals trap within 4.2 Å of the H, and a level takes the lower of those in each method unless it says otherwise. That second search mostly began by drawing two metals together as the O between them made way. It had no learned potential, hops or settling, so how fast its form arises is unknown, and charge 0 wasn't started from it. A formation energy has the Fermi level at the conduction edge, counts O from ½O₂ and H from ½H₂ at rest, and has Kumagai and Oba's correction for a charge's images. A level (q/q′) is the Fermi level at which those charges tie. Levels are counted from the same method's conduction edge in the perfect cell, with its atoms at rest, so a negative one is in the gap and a positive one in the band. That edge is at Γ, from a 2×2×2 mesh. Electrons that spread over more than a quarter of the atoms are the band's, and give no value. Atoms' shares and charges, lengths and harmonic wavenumbers are r²SCAN's. A free energy adds the ideal gas and three modes for each atom that comes or goes, and no other change in the film's vibrations or edges. To see whether the glass itself had relaxed, each full shell's form was undone, with any missing O put back in the best of up to 25 holes. A form one hop away wasn't, and may include such a gain. It's the end of one of the lowest few hops, and others may end lower. In, Ga and Zn count as bonded to O within 2.65, 2.35 and 2.5 Å, and to H within 2.45, 2.2 and 2.25. A bond to O is broken or made if it passes that by 0.15 Å on both sides. Coordinates are in Å from the O, the vacant site, the H or the middle of two H.", "film's_making": "The film is modelled by 8 cubic, periodic and stoichiometric cells of 180 atoms, with no surface and no hydrogen of their own. A learned potential cooled each from a melt, at 10 K/ps from 1,900 to 700 K, at no pressure. r²SCAN relaxed the cells to zero pressure, though a cube keeps a shear stress of about 1 GPa, and aged them: it put a vacancy (neutral, and +2) or a proton at each O, or a hydride beside each metal atom, relaxed, undid that and relaxed again, and kept any form that was over 0.04 eV lower with no O–O or metal–metal bond. A wider search can still find lower ones. A sputtered or ALD film isn't made so, and its structure may differ.", "known_errors": "At 34 sites r²SCAN's search was repeated with twice the effort and another seed. Of their 60 forms, 49 kept their energy within 0.05 eV. Seven came out lower, by up to 0.4 eV (about 30% of r²SCAN's gap), and four higher, by up to 0.75. Forms in five compositions were relaxed again in cells eight times as large, in r²SCAN at the lower cutoff and with no new search. Some bare vacancies then gave their electrons to the band, and fell by 0.4 to 1.5 eV (30% of r²SCAN's gap or more), so the small cell can hold forms that a film wouldn't. They were all three neutral ones whose filled level lay within 0.3 eV of the conduction edge, three of 13 from there to 0.7, and seven of nine at +1 within 0.6, but none of 13 deeper forms. With electrons kept at the defect, 39 levels moved by 0.05 eV (root mean square; 4% of that gap), and 81 formation energies by 0.06, but 20 others, in which more than five atoms move over 0.5 Å, by 0.18 (15%). At the same structures, 16 r²SCAN levels differed in VASP by 0.04 eV, and 40 formation energies by 0.07 (root mean squares; 3 and 5% of the gap). From each method's conduction edge, 29 levels lay on average 0.57 eV higher in r²SCAN than in the RPA with G₀W₀'s edge, and 0.40 higher in HSE06 (19 and 14% of G₀W₀'s gap). DD-PBE0's and HISS's differed from the RPA's by 2 and 5% of it (root mean squares), though their gaps are 17% wider. Those tests were made before the hydroxyl was searched at −1. With about twice the starts its energy stayed within 0.05 eV at 17 of 24 sites, fell at six, by up to 0.3 eV (about 25% of r²SCAN's gap), and rose at one, by 0.4. A site then also starts from the whole cell's other minima, which lowered about one in eight, by a median of 0.3 eV and up to 1.2. Others may be missed by as much. In cells eight times as large, 20 forms with two electrons trapped beside one H were relaxed again too. Five of the nine whose filled level lay over r²SCAN's conduction edge or within 0.3 eV of it gave them to the band, but none of 11 deeper ones. With their electrons kept, their levels moved by 0.05 eV (root mean square; 3% of r²SCAN's gap). With the hydroxyl, 13 r²SCAN levels differed in VASP by 0.02 eV (2% of the gap), and 11 lay on average 0.57 eV over the RPA's, HSE06's 0.36 over, DD-PBE0's 0.04 under and HISS's 0.06 over (19, 12, 1 and 2% of G₀W₀'s gap). The correction for images puts its whole charge at the H, which by a model of two point charges lowers its level by about 0.02 eV.", "lab_check": "We found no measured thermodynamic level or formation energy of this defect in an amorphous film, so those and their trends with composition are unchecked. r²SCAN and HSE06 make H a shallow donor in crystalline ZnO, In₂O₃ and β-Ga₂O₃, as H or muonium is observed to be, while DD-PBE0 and HISS put its (+1/−1) level 0.3 eV under β-Ga₂O₃'s conduction edge. In dense amorphous InGaZnO₄ each method makes the lowest H⁺ stabler than the lowest H⁻ up to the conduction edge, in all eight cells, and in HSE06 no neutral atom was stable at any of 58 sites, as measured carriers and muons imply. A hydroxyl beside two trapped electrons, which was searched after that check, is stabler than the cell's lowest H⁺ at the edge in one of them in DD-PBE0 and HISS, and in none in r²SCAN or HSE06. With no bar set, H⁻'s filled level there (at the 50 or so sites where it stood out from the valence band) was on average 27% shallower in HSE06 than a measured state that grows with H but may be OH's, and 3 to 6% deeper in HISS and DD-PBE0. Five of hydrogen's harmonic wavenumbers in crystalline ZnO and In₂O₃ were 5.3% from measured ones in r²SCAN (root mean square, with the stretches' anharmonicity taken out), which just misses our bar of 5%. HSE06's gap of amorphous InGaZnO₄ is 21% under measured ones, and DD-PBE0's and HISS's are 8 to 9% over.", "cell": {"atoms": "In36 Ga36 O108", "side_Å": 13.2, "film's_density_g/cm³": 6.02}, "site": "cell 3, site 133, an O that was chosen at random, apart from its cell's others", "cell's_gap_eV": {"r²SCAN": 1.75, "HSE06": 2.8, "DD-PBE0": 3.75, "HISS": 3.79, "HSE06, relaxed": 2.83}, "calculated_static_permittivity_in_the_correction": 12.9, "charges": [{"charge": "+1", "starting_structures": "61, of which 15 went to another place or bonding", "hydrogen_is": "a hydroxyl", "hydrogen": [{"nearest_O_Å": 0.982, "next_O_Å": 1.79, "between_those_O_Å": 2.62, "nearest_O's_metals": "In at 2.13 Å (6 O), In at 2.13 Å (5 O)", "Bader_charge_e": 0.63}], "from_the_chosen_site_Å": 3.37, "film's_change": {"furthest_move": "O by 0.67 Å", "move_over_0.5_Å": "3 O", "bonds_broken": "1 In–O and 3 Ga–O", "bonds_made": "2 In–O"}, "atoms_within_3.5_Å_xyz": "H 0.00 0.00 0.00; O 0.27 0.14 -0.93; O 0.60 0.24 1.67; Ga 2.07 0.89 0.78; In 0.19 2.13 -1.69; In 0.74 -1.50 -2.19; O 1.74 2.48 -0.13; Ga -0.10 1.61 2.66; O 3.12 0.00 -0.42; O -0.07 -2.77 1.67; O -0.83 -2.84 -1.36; O -1.91 2.27 -1.50; Ga -2.45 -2.15 -0.75; O -3.00 -0.52 -1.50; O -2.55 -2.12 1.11", "H's_wavenumbers_cm⁻¹": [3381, 1040, 719], "formation_energy_eV": {"r²SCAN": -1.03, "HSE06": -0.95, "DD-PBE0": -0.58, "HISS": -0.75, "HSE06, relaxed": -0.88}, "of_which_the_images'_correction_in_r²SCAN_eV": 0.09}, {"charge": "0", "searched_without": "any start from the hydroxyl beside trapped electrons, which with one electron may be a form too, and the lowest", "starting_structures": "2, of which 2 gave electrons to the conduction band", "no_form": "r²SCAN found none here, and the hybrids weren't tried."}, {"charge": "−1", "searched_as": "H⁻ on metal", "starting_structures": "45, of which 14 went to another place or bonding and 7 gave electrons to the conduction band", "hydrogen_is": "H on metal", "hydrogen": [{"nearest_O_Å": 2.583, "its_metals": "In at 1.77 Å (4 O)", "Bader_charge_e": -0.41}], "from_the_chosen_site_Å": 3.34, "film's_change": {"furthest_move": "O by 1.45 Å", "move_over_0.5_Å": "2 O", "bonds_broken": "2 In–O", "bonds_made": "1 In–O and 1 Ga–O"}, "atoms_within_3.5_Å_xyz": "H 0.00 0.00 0.00; In -0.20 0.93 1.49; O 0.21 -2.40 0.94; Ga 1.84 -2.02 0.27; In -1.28 -2.43 -0.51; O 2.69 -0.50 0.80; O -1.80 2.17 0.60; O 1.60 2.23 0.96; Ga 2.71 1.15 -0.03; O -1.21 0.94 -2.54; O 1.63 -2.03 -1.61; O -1.62 -0.15 2.60; Ga -1.86 2.16 -1.26; O 2.37 1.06 -1.79; O -2.96 -1.37 0.28; O -0.11 2.99 -1.44", "H's_wavenumbers_cm⁻¹": [1583, 667, 591], "highest_filled_Kohn–Sham_level_with_over_8%_on_H,_where_near_or_over_the_valence_edge_eV": {"r²SCAN": -1.34, "HSE06": -2.21, "DD-PBE0": -3.12, "HISS": -3.04, "HSE06, relaxed": -2.25}, "formation_energy_eV": {"r²SCAN": 1.59, "HSE06": 1.49, "DD-PBE0": 1.09, "HISS": 1.18, "HSE06, relaxed": 1.46}, "of_which_the_images'_correction_in_r²SCAN_eV": 0.1, "to_add_for_a_free_energy_eV": {"for its H, against 0.05 bar of H₂": {"100 °C": 0.29}}}, {"charge": "−1", "searched_as": "a hydroxyl beside two trapped electrons", "starting_structures": "100, of which 44 gave electrons to the conduction band, 12 went to another place or bonding and 1 trapped their charge elsewhere in the film", "hydrogen_is": "a hydroxyl", "hydrogen": [{"nearest_O_Å": 0.983, "next_O_Å": 1.8, "between_those_O_Å": 2.71, "nearest_O's_metals": "Ga at 1.95 Å (5 O), In at 2.37 Å (4 O), In at 2.39 Å (6 O)", "Bader_charge_e": 0.63}], "trapped_electrons": {"of_the_highest_filled_level": "In with 4 O has 25% (and gains 0.69 e), In with 5 O has 13% (and gains 0.39 e)", "closest_of_those_metals": "In–In at 2.78 Å, against 3.35 in the perfect film"}, "from_the_chosen_site_Å": 3.18, "film's_change": {"furthest_move": "O by 2.64 Å", "move_over_0.5_Å": "8 O, 1 In and 1 Ga", "bonds_broken": "4 In–O and 2 Ga–O", "bonds_made": "3 In–O and 2 Ga–O"}, "atoms_within_3.5_Å_xyz": "H 0.00 0.00 0.00; O -0.66 -0.01 -0.73; O 1.52 0.57 0.77; Ga -1.24 -1.77 -1.35; In 0.69 1.07 -2.37; O -1.62 -2.25 0.47; Ga 0.92 1.78 1.98; O -0.64 1.12 2.72; O 0.98 -2.70 1.21; In -2.69 1.18 -1.11; O 0.44 -2.65 -1.76; Ga 3.10 1.12 0.09; O -0.93 2.39 -2.19; O -3.31 0.39 0.77; O -2.44 -0.52 -2.38", "H's_wavenumbers_cm⁻¹": [3399, 1010, 838], "trapped_electrons'_Kohn–Sham_level_eV": {"r²SCAN": -0.17, "HSE06": -0.67, "DD-PBE0": -1.49, "HISS": -1.14, "HSE06, relaxed": -0.78}, "formation_energy_eV": {"r²SCAN": 0.85, "HSE06": 0.65, "DD-PBE0": 0.29, "HISS": 0.49, "HSE06, relaxed": 0.61}, "of_which_the_images'_correction_in_r²SCAN_eV": 0.08, "relaxed_at_+1,_in_r²SCAN_at_the_lower_cutoff": {"over_the_form_given_at_+1_eV": 0.31, "film's_furthest_atom_from_its_first_place_Å": 1.1}}], "level_(+1/−1)_from_the_conduction_edge_eV": {"r²SCAN": 0.94, "HSE06": 0.8, "DD-PBE0": 0.44, "HISS": 0.62, "HSE06, relaxed": 0.75}, "that_level_with_each_form_at_−1_eV": {"searched as H⁻ on metal": {"r²SCAN": 1.31, "HSE06": 1.22, "DD-PBE0": 0.83, "HISS": 0.96, "HSE06, relaxed": 1.17}, "searched as a hydroxyl beside two trapped electrons": {"r²SCAN": 0.94, "HSE06": 0.8, "DD-PBE0": 0.44, "HISS": 0.62, "HSE06, relaxed": 0.75}}, "stable_charge_at_the_conduction_edge,_before_any_hop": {"r²SCAN": "+1", "HSE06": "+1", "DD-PBE0": "+1", "HISS": "+1", "HSE06, relaxed": "+1"}, "those_methods_agree_on_it": true, "notes": ["In the second form at −1, in r²SCAN, the highest filled level lies over the conduction edge or within 0.3 eV of it, so in a larger cell the band may take its electrons.", "In the second form at −1, the film doesn't go back once the defect is undone, but in r²SCAN stays 1.73 eV over where it began."], "note_on_the_runs": "A run of rough relaxations has up to four, with the time of all and the steps of the longest.", "run_times": ["rough r²SCAN relaxations of a search, in our DFT code, 33 runs (180 to 181 atoms): 62 to 659 s each on 8 vCPUs (AMD EPYC, Intel Xeon).", "relaxations with a learned potential, and not DFT, 2 runs (181 atoms): 9 s each on one shared H100.", "r²SCAN relaxation and single point, in our DFT code, 4 runs (180 to 181 atoms): 249 to 397 s each on 8 vCPUs (AMD EPYC, Intel Xeon).", "single points in HSE06, DD-PBE0, HISS, with the search for lower states, in our DFT code, 2 runs (180 to 181 atoms): 44 to 46 s each on one H200.", "HSE06 relaxation and single point, in our DFT code, 3 runs (180 to 181 atoms): 23 to 31 s each on one H200.", "r²SCAN force constants by finite differences, in our DFT code, 3 runs (181 atoms): 285 to 1,516 s each on 8 vCPUs (AMD EPYC, Intel Xeon).", "single points in HSE06, DD-PBE0, HISS, with the search for lower states, in our DFT code, 2 runs (181 atoms): 44 to 46 s each on one H100.", "the molecule H₂ in each method, in our DFT code (2 atoms): 149 s on 8 vCPUs (AMD EPYC).", "rough r²SCAN relaxations of a search, in our DFT code, 27 runs (180 to 181 atoms): 180 to 3,999 s each on 4 vCPUs (AMD EPYC, Intel Xeon).", "HSE06 relaxation and single point, in our DFT code (181 atoms): 29 s on one H100.", "r²SCAN relaxation and single point, in our DFT code (180 atoms): 14 s on one H200.", "single points in r²SCAN, HSE06, DD-PBE0, HISS, with the search for lower states, in our DFT code (180 atoms): 140 s on one H200.", "single points in HSE06, with the search for lower states, in our DFT code (180 atoms): 39 s on one H200."]}